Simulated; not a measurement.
{"formula": "Ba2Ge2Se5", "space_group": "Pnma", "property": "band gap under pressure", "method": {"name": "r²SCAN+rVV10, from cells of slightly less and more volume with the shape and atoms relaxed, at 0 K", "program": "dft", "known_error": "In our tests of r²SCAN on nine mostly stiff crystals without moments, the gap's dE/d ln V was on average 1.0 eV from the measured one and its dE/dP 7 meV per GPa, though a soft crystal's error per GPa can be many times that."}, "notes": ["The remaining notes are on the crystal's structure and ground state.", "The gap in r²SCAN+rVV10 is typically 20 to 30% too narrow, by our tests."], "structure": {"cell": {"a": 12.621, "b": 9.147, "c": 9.167}, "sites": [["Ba", "8d", 0.1771, 0.0052, 0.1221], ["Ge", "4c", 0.4021, 0.25, 0.319], ["Ge", "4c", 0.464, 0.25, 0.9729], ["Se", "4c", 0.0058, 0.25, 0.9709], ["Se", "4c", 0.2216, 0.25, 0.387], ["Se", "4c", 0.2822, 0.25, 0.8807], ["Se", "8d", 0.059, 0.543, 0.6742]], "relaxed_in": "r²SCAN+rVV10", "starting_structure": "a calculated one from the Materials Project"}, "values": {"gap_slope_with_pressure_meV_per_GPa": -71.0, "gap_slope_with_log_volume_eV": 2.08, "least_direct_gap_slope_with_log_volume_eV": 2.15, "hydrostatic_bulk_modulus_GPa": 29.3}, "ground_state": {"method": "r²SCAN+rVV10", "program": "dft", "energy_above_hull_meV_per_atom": 0, "band_gap_eV": 1.57, "magnetic_order": "none"}, "notes_on_the_results": {"notes": ["With 2% less and more volume (steps of 0.02 in ln V), and the shape and atoms relaxed, the pressure changes by +0.61 and −0.56 GPa, which is a bulk modulus of 29.3 GPa. Each 1% of volume changes a by 0.33%, b by 0.27% and c by 0.40%.", "The r²SCAN+rVV10 gap changes by −42 meV when squeezed and by +41 meV when stretched, so dE/d ln V is 2.08 eV and dE/dP is −71.0 meV per GPa.", "The least direct gap changes by −44 meV when squeezed and by +42 meV when stretched, so its dE/d ln V is 2.15 eV and its dE/dP is −73.5 meV per GPa."]}, "run_times": {"this_property": ["r²SCAN+rVV10 relaxation in a fixed cell, 6 runs (36 atoms, 36 k-points): from 27 s (1 step) to 64 s (5 steps) on 16 vCPUs (AMD EPYC), summing to 5.2 min.", "r²SCAN+rVV10 single point with band energies, 3 runs (36 atoms, 8 k-points, bands at 23 k-points): 19 to 32 s each on 16 vCPUs (AMD EPYC), summing to 82 s.", "Together these used 1.8 vCPU-hours."]}}